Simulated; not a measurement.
{"formula": "ScTiAu4Al2", "space_group": "P4/mmm", "property": "electric field gradients and quadrupole couplings", "method": {"name": "r²SCAN", "program": "dft", "known_error": "These runs use's own PAW data, which differ from the ground state's."}, "notes": ["The gradients are for atoms at rest. Vzz is the tensor's principal value of largest size. A coupling is the size of eQVzz/h, for the isotope's tabulated quadrupole moment Q (Stone, IAEA, INDC(NDS)-0833, 2021). A site's number counts its element's sites in the structure's order.", "Spin–orbit coupling is left out, which can move the gradients at and beside Au. In our tests it moved some heavy elements' by next to nothing, and Bi's in Bi₂Se₃ by over half.", "At Sc, Ti, Al1 and Al2, a coarser mesh of k-points may change the gradient by up to a quarter, or by 0.04 × 10²¹ V/m² where it is small."], "caution": "Some of these results are doubtful; see the notes after them.", "structure": {"cell": {"a": 4.57, "c": 6.512}, "sites": [["Sc", "1a", 0, 0, 0], ["Ti", "1d", 0.5, 0.5, 0.5], ["Au", "4i", 0, 0.5, 0.2595], ["Al", "1b", 0, 0, 0.5], ["Al", "1c", 0.5, 0.5, 0]], "relaxed_in": "r²SCAN", "starting_structure": "a calculated one from the Open Quantum Materials Database"}, "values": {"sites": {"Sc": {"Vzz_1e21_V_per_m2": -0.09, "asymmetry": 0.0, "isotope": "45Sc", "quadrupole_coupling_size_MHz": 0.494, "highest_NQR_line_MHz": 0.106}, "Ti": {"Vzz_1e21_V_per_m2": 0.25, "asymmetry": 0.0, "isotope": "49Ti", "quadrupole_coupling_size_MHz": 1.48, "highest_NQR_line_MHz": 0.316}, "Au": {"Vzz_1e21_V_per_m2": 1.96, "asymmetry": 0.88, "Vzz_axis": "at right angles to c", "isotope": "197Au", "quadrupole_coupling_size_MHz": 25.9, "highest_NQR_line_MHz": 14.5}, "Al1": {"Vzz_1e21_V_per_m2": 0.14, "asymmetry": 0.0, "isotope": "27Al", "quadrupole_coupling_size_MHz": 0.491, "highest_NQR_line_MHz": 0.147}, "Al2": {"Vzz_1e21_V_per_m2": 0.12, "asymmetry": 0.0, "isotope": "27Al", "quadrupole_coupling_size_MHz": 0.413, "highest_NQR_line_MHz": 0.124}}}, "ground_state": {"method": "r²SCAN", "program": "dft", "energy_above_hull_meV_per_atom": 41, "magnetic_order": "none"}, "notes_on_the_results": {"notes": ["By Löwdin's projections in the DFT code, Au's d orbitals hold 9.60 electrons, and dxy + dx²−y² − (dxz + dyz)/2 − dz² is −0.01, with z along the axis of Vzz. These counts move charge from anions to cations, so they compare only between sites with like neighbours, and to about 0.03 electron. A positive imbalance makes Vzz more positive, but uneven p orbitals, which aren't counted, often outweigh it.", "The gradient at Au is less sure than the known error says. Those of linear gold(I) were 11 to 38% too small, and those of square-planar gold(III) up to 1.9 mm/s off, most of all where the measured one is near zero.", "Where the asymmetry is near 1, Vzz's sign and axis say little."]}, "run_times": {"this_property": ["r²SCAN single point with electric field gradients (8 atoms, 2,916 k-points): 95 s on 4 vCPUs (Intel Xeon).", "r²SCAN single point with electric field gradients on a coarser k-mesh as a check (8 atoms, 1,372 k-points): 40 s on 4 vCPUs (Intel Xeon).", "r²SCAN single point (8 atoms, 640 k-points): 18 s on 4 vCPUs (AMD EPYC).", "Together these used 10 vCPU-minutes."]}}